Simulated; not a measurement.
{"formula": "C20H24CoN14O4", "space_group": "P-1", "property": "magnetic ground state among collinear orders", "method": {"name": "r²SCAN+rVV10", "program": "dft", "known_error": "On insulators without a U in our tests, it told rightly whether a magnet has a net moment or is an antiferromagnet in 124 of 135, missed measured ordered moments by 0.4 μB on average, and gave an order to 9 of 22 that really have none. Its competing phases and elements may have used any of our builds. Put on one zero, their energies agreed within 0.13 meV per atom in nine of ten, but about one magnetic run in fifty ended in another state."}, "notes": ["The moments are spins alone, and a site's is that within a sphere whose radius is about 0.4 of its atom's shortest bond.", "A label such as N4 counts that element's sites, in the structure's order.", "Without a U, the gap in r²SCAN+rVV10 of a compound with moments on an open d shell can be several times too narrow."], "caution": "Some of these results are doubtful; see the notes after them.", "structure": {"cell": {"a": 7.594, "b": 8.469, "c": 9.864, "alpha": 70.78, "beta": 84.66, "gamma": 77.5}, "sites": [["Co", "1a", 0, 0, 0], ["C", "2i", 0.1007, 0.7754, 0.7928], ["C", "2i", 0.1221, 0.2879, 0.0706], ["C", "2i", 0.2125, 0.4785, 0.1893], ["C", "2i", 0.2382, 0.4696, 0.4427], ["C", "2i", 0.3027, 0.4033, 0.3319], ["C", "2i", 0.3199, 0.4024, 0.5747], ["C", "2i", 0.4486, 0.266, 0.3555], ["C", "2i", 0.4442, 0.7951, 0.2641], ["C", "2i", 0.4684, 0.2672, 0.5977], ["C", "2i", 0.4676, 0.8014, 0.5128], ["O", "2i", 0.0378, 0.1284, 0.5786], ["O", "2i", 0.1318, 0.142, 0.8241], ["N", "2i", -0.006, 0.1964, 0.0915], ["N", "2i", 0.039, 0.673, 0.741], ["N", "2i", 0.1029, 0.3665, 0.1693], ["N", "2i", 0.2505, 0.8953, 0.1016], ["N", "2i", 0.2722, 0.8725, 0.2405], ["N", "2i", 0.4023, 0.8373, 0.0429], ["N", "2i", 0.4726, 0.2267, 0.8569], ["H", "2i", 0.0174, 0.2033, 0.4808], ["H", "2i", 0.0818, 0.88, 0.3751], ["H", "2i", 0.1185, 0.151, 0.7228], ["H", "2i", 0.1246, 0.6015, 0.181], ["H", "2i", 0.1246, 0.5762, 0.4243], ["H", "2i", 0.2132, 0.8341, 0.7447], ["H", "2i", 0.2289, 0.2971, -0.0109], ["H", "2i", 0.2504, 0.1616, 0.8367], ["H", "2i", 0.2712, 0.4575, 0.6591], ["H", "2i", 0.3103, 0.4964, 0.0999], ["H", "2i", 0.3536, 0.9077, 0.4949], ["H", "2i", 0.4949, 0.2115, 0.2698]], "relaxed_in": "r²SCAN+rVV10", "starting_structure": "a measured one from the Crystallography Open Database"}, "values": {"magnetic_order": "ferromagnetic", "kind_of_order_is_decided_in_this_method": false, "net_moment_μB_per_formula_unit": 3.0, "magnetisation_T": 0.06, "site_moments_μB": {"Co": 2.59, "N4": 0.03}, "list_of_orders": [{"order": "spins opposed in all of the Co–Co pairs at 7.59 Å, none at 8.47 Å and all at 9.86 Å", "energy_meV_per_magnetic_atom": -0.1}, {"order": "spins opposed in all of the Co–Co pairs at 7.59 Å, all at 8.47 Å and none at 9.86 Å", "energy_meV_per_magnetic_atom": -0.1}, {"order": "spins opposed in all of the Co–Co pairs at 7.59 Å, none at 8.47 Å and none at 9.86 Å", "energy_meV_per_magnetic_atom": -0.1}, {"order": "spins opposed in all of the Co–Co pairs at 7.59 Å, all at 8.47 Å and all at 9.86 Å", "energy_meV_per_magnetic_atom": -0.1}, {"order": "parallel spins", "energy_meV_per_magnetic_atom": 0}]}, "ground_state": {"method": "r²SCAN+rVV10", "program": "dft", "energy_above_hull_meV_per_atom": 216}, "notes_on_the_results": {"notes": ["By their coarse meshes of k-points, the list's energies can be several meV off.", "Its volume ends 6% smaller than in the measured structure from which it began. The calculation leaves out thermal and zero-point expansion.", "The magnetic order is undecided, since the lowest states are too close to rank with confidence. One of them has opposed spins and no net moment, and the values are for another. The spins lie 7.6 Å or more apart and hardly couple, so they would be paramagnetic at all but the lowest temperatures.", "No state is clearly lower than this one, of those found from nine collinear starts. The list's distances and energies, per Co, are from rougher runs with fewer k-points, on the structure relaxed from parallel spins. With the full k-points, and relaxed only where that promised a gain, the best other state lies 0.1 meV per Co lower. That is so slight that parallel spins are shown by convention. The list leaves out further states, from 0.0 up.", "Other spin states of Co were relaxed from the one that is given, of a net 3 μB per Co, with any net moment held. They kept its symmetry, so another distortion could lower them. The state of 1 μB lies 115 meV per Co lower. So the state of 3 μB, to which every other result here belongs, isn't the lowest."]}}